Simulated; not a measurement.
{"formula": "Ca6PtAu5", "space_group": "Cmmm", "property": "Mössbauer parameters", "of": {"nucleus": "197Au"}, "method": {"name": "r²SCAN", "program": "dft", "known_error": "Those of linear gold(I) were 11 to 38% too small, and those of square-planar gold(III) up to 1.9 mm/s off, most of all where the measured one is near zero."}, "notes": ["Spin–orbit coupling is left out, which can move the gradients at and beside Pt and Au. In our tests it moved some heavy elements' by next to nothing, and Bi's in Bi₂Se₃ by over half.", "The line was fitted to shifts from −1.47 to +2.45 mm/s, so one outside that range may be further off."], "caution": "Some of these results are doubtful; see the notes after them.", "structure": {"cell": {"a": 5.056, "b": 15.163, "c": 7.182}, "sites": [["Ca", "4k", 0, 0, 0.243], ["Ca", "8n", 0, 0.3366, 0.2467], ["Pt", "2b", 0.5, 0, 0], ["Au", "2c", 0.5, 0, 0.5], ["Au", "4i", 0, 0.1688, 0], ["Au", "4j", 0, 0.1678, 0.5]], "relaxed_in": "r²SCAN", "starting_structure": "a calculated one from the Alexandria database"}, "values": {"sites": {"Au1": {"isomer_shift_mm_per_s": null, "quadrupole_splitting_mm_per_s": -0.21, "Vzz_1e21_V_per_m2": -2.0, "asymmetry": 0.07, "Vzz_axis": "along a"}, "Au2": {"isomer_shift_mm_per_s": null, "quadrupole_splitting_mm_per_s": -0.16, "Vzz_1e21_V_per_m2": -1.49, "asymmetry": 0.25, "Vzz_axis": "along c"}, "Au3": {"isomer_shift_mm_per_s": null, "quadrupole_splitting_mm_per_s": 0.09}}}, "ground_state": {"method": "r²SCAN", "program": "dft", "energy_above_hull_meV_per_atom": 40, "magnetic_order": "none"}, "notes_on_the_results": {"notes": ["The parameters are for atoms at rest. Velocities are for the γ ray of 77.3 keV. The splitting has the sign of eQVzz, for the ground level's tabulated quadrupole moment Q of +547 mb (Stone, IAEA, INDC(NDS)-0833, 2021). A site's number counts its element's sites in the structure's order.", "At Au1 the isomer shift comes out as +6.69 mm/s.", "At Au1, a coarser mesh of k-points changes the quadrupole splitting by 0.01 mm/s.", "At Au2 the isomer shift comes out as +6.69 mm/s.", "At Au2, a coarser mesh of k-points changes the quadrupole splitting by 0.01 mm/s.", "At Au3 the isomer shift comes out as +6.49 mm/s.", "At Au3, a coarser mesh of k-points changes the quadrupole splitting by 0.03 mm/s.", "So its gradient, in 10²¹ V/m², isn't given as a value: Vzz = +0.85 along a and η = 0.13.", "By Löwdin's projections in the DFT code, Au1's d orbitals hold 9.71 electrons, and dxy + dx²−y² − (dxz + dyz)/2 − dz² is −0.01, with z along the axis of Vzz; Au2's d orbitals hold 9.70 electrons, and dxy + dx²−y² − (dxz + dyz)/2 − dz² is 0.00, with z along the axis of Vzz; Au3's d orbitals hold 9.71 electrons, and dxy + dx²−y² − (dxz + dyz)/2 − dz² is 0.00, with z along the axis of Vzz. These counts move charge from anions to cations, so they compare only between sites with like neighbours, and to about 0.03 electron. A positive imbalance makes Vzz more positive, but uneven p orbitals, which aren't counted, often outweigh it.", "The isomer shift is against a source in Pt, from the density at the nucleus by a straight line that is fitted to the measured shifts of 12 sites. It misses those by nearly a fifth of their range, so the shift isn't given as a value."]}, "run_times": {"this_property": ["r²SCAN single point with electric field gradients (12 atoms, 648 k-points): 3.0 min on 4 vCPUs (Intel Xeon).", "r²SCAN single point with electric field gradients on a coarser k-mesh as a check (12 atoms, 320 k-points): 75 s on 4 vCPUs (Intel Xeon).", "r²SCAN single point (12 atoms, 320 k-points): 16 s on 16 vCPUs (AMD EPYC).", "Together these used 21 vCPU-minutes."]}}